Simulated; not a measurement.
{"formula": "Pd3P2S8", "space_group": "P-3m1", "property": "point defect", "of": {"defect": "V on Pd's site"}, "method": {"name": "r²SCAN+rVV10 supercell at one k-point, searched from several starting structures in PBEsol, corrected for its size, and set against HSE06's band edges", "program": "VASP 6.6.1, with our DFT code for the band edges and the permittivity, and pydefect 0.10.1 for the correction", "known_error": "Twenty-nine levels of Ti to Cu, nearly all in tetrahedral semiconductors, were 0.2 eV from measured ones on average, but both in gaps of over 3.5 eV were 0.8 too high; formation energies were 0.5 eV off for Schottky and Frenkel pairs, nearly all in halides, and a like calculation of neutral oxygen vacancies was 0.8 eV off."}, "notes": ["Charges from +3 to −1 were calculated, in a supercell of 52 atoms whose images lie 10.0 Å apart. There, at one mean-value k-point, away from Γ, VASP relaxed 24 defect structures with PBEsol, and then, with r²SCAN+rVV10, the best at each charge that the defect held. A relaxation stops, often at its first step in the second functional, once it is predicted to gain under 4 meV more in the first or 8 meV in the second, and that gain is counted. One that runs out of steps may have up to 50 meV left. The size correction (after Kumagai and Oba) uses a static permittivity of 6.9 to 8.1 by axis.", "Where V has a partly filled d or f shell, its levels are less sure, since r²SCAN misplaces such a shell.", "The remaining notes are on the crystal's structure and ground state.", "The gap in r²SCAN+rVV10 is typically 20 to 30% too narrow, by our tests."], "values": {"host_band_gap_eV": 2.6, "stable_charges": [1, 0, -1], "transition_levels": [{"charges": "+1/0", "above_valence_band_eV": 1.47, "below_conduction_band_eV": 1.13}, {"charges": "0/-1", "above_valence_band_eV": 2.39, "below_conduction_band_eV": 0.21}], "formation_energy_with_fermi_level_at_valence_band_top_eV": {"+3": 1.01, "+2": 0.13, "+1": 0.11, "0": 1.58, "-1": 3.97}, "formation_energy_with_fermi_level_in_mid_gap_eV": 1.41, "growth_for_these_energies": {"favours_the_defect": "most", "chemical_potentials_from_elements_at_0_K_eV": {"V": -3.05, "Pd": -0.98}, "in_equilibrium_with": ["solid V₅S₈ from the Materials Project", "solid VPS₃ from the Materials Project", "solid VPS₄ (structure by analogy)"]}, "unpaired_electrons": {"+1": 2, "0": 3, "-1": 4}, "capture_of_a_carrier": {"charge_before": 0, "captures": "hole", "zero_phonon_line_eV": 1.47, "relaxation_energy_eV": 0.27, "mean_phonon_energy_meV": 31, "huang_rhys_factor": 8.9, "classical_barrier_to_nonradiative_capture_eV": 1.32, "emission_peak_if_radiative_eV": 1.2, "emission_width_at_300_K_eV": 0.29}}, "structure": {"cell": {"a": 6.882, "c": 7.242}, "sites": [["Pd", "3e", 0.5, 0, 0], ["P", "2d", "1/3", "2/3", 0.3333], ["S", "2d", "1/3", "2/3", 0.5972], ["S", "6i", 0.1794, 0.8206, 0.1872]], "relaxed_in": "r²SCAN+rVV10", "starting_structure": "a measured one from the Crystallography Open Database"}, "ground_state": {"method": "r²SCAN+rVV10", "program": "our DFT code", "energy_above_hull_meV_per_atom": 0, "magnetic_order": "none"}, "notes_on_the_results": {"notes": ["Aligned by the mean electrostatic potential, HSE06's valence-band top lies 0.57 eV below r²SCAN+rVV10's, and its conduction-band bottom 0.36 eV above r²SCAN+rVV10's, whose gap is 1.67 eV with the supercell's settings. Unless it is said below, a deep level stays put while those edges move, so its depth changes by that edge's shift.", "At a charge of +1, with two unpaired electrons and 86% of the atoms' spin on one V, it has 5 S at 2.43 to 2.49 Å and 2 Pd at 2.95 Å, where Pd had 4 S at 2.35 Å, and lies 0.9 Å off the site. At a charge of 0, with three unpaired electrons and 87% of the atoms' spin on one V, it has 5 S at 2.46 to 2.59 Å, where Pd had 4 S at 2.35 Å, and lies 0.8 Å off the site. At a charge of −1, with four unpaired electrons and 75% of the atoms' spin on one V, it has 4 S at 2.43 Å, where Pd had 4 S at 2.35 Å.", "At a charge of 0 the defect can capture a hole from the valence-band top, which frees 1.47 eV. The atoms then move, by 2.5 amu^½ Å in mass-weighted distance, and give 0.27 eV to phonons, so the emission peaks at 1.20 eV. Of that relaxation, 0.04 eV is the correction for the cell's size, mostly for the ions' polarisation beyond it. The motion and its forces are only those within the cell. By the forces that set off that motion, the phonons' mean energy is 31 meV, and so the Huang–Rhys factor is 8.9. That makes the band 0.21 eV wide at half its height in the cold, and 0.29 eV at 300 K. The two states' parabolas cross 1.3 eV up, which is the classical barrier to capture without light. Any error in HSE06's gap passes into these energies. Stiff modes rule the phonons' mean energy, so the Huang–Rhys factor is a lower bound. This isn't the light of a transition within V's own d or f shells, which wasn't calculated. In our tests in GaN, this method's emission peaks were 0.15 to 0.9 eV too low.", "The level (0/−1) lies inside r²SCAN's own conduction band, and would leave the gap if it moved with that edge to HSE06's. Places off the site weren't searched at a charge of +3, and so small an ion may lie lower at one. Only the nearest neighbours are listed, so longer bonds may be left out. In such a compound of Pd, HSE06's gap may be too wide as well as too narrow, and the levels' depths err with it. The edges' error also passes into the formation energies of charged states, and of those with a shallow or localised carrier."]}, "run_times": {"this_property": ["Our DFT code, r²SCAN single point, 2 runs (13 atoms): 10 s (48 k-points) and 12 s (144 k-points) on 4 vCPUs (AMD EPYC).", "Our DFT code, r²SCAN single point with band energies, 3 runs (13 atoms): from 9 s (48 k-points, bands at 19 k-points) to 13 s (48 k-points, bands at 40 k-points) on 4 vCPUs (AMD EPYC), summing to 33 s.", "Our DFT code, HSE06 single point (13 atoms, 48 k-points): 34 s on 16 vCPUs (AMD EPYC).", "Our DFT code, r²SCAN DFPT Γ-point phonons, permittivity and Born charges with their ground state (13 atoms, 4×4×4 k-mesh, further k-points of its own for the field's response): 40 s on 16 vCPUs (AMD EPYC).", "pydefect, finite-size charge corrections, 27 runs: 2 to 3 s each on 4 vCPUs, summing to 56 s.", "Its runs, timed or not, include those on the perfect crystal, and any on an element, but not those behind its hull of competing phases."]}}